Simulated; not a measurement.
{"formula": "Ga7AlAs8", "space_group": "F-43m", "property": "point defect", "of": {"defect": "As vacancy", "site": ["As", "16e", 0.875, 0.875, 0.875]}, "method": {"name": "DD-RSH-CAM supercell at one k-point, with the atoms relaxed from where r²SCAN left them after a search in PBEsol, and corrected for its size, with r²SCAN's changes of energy in a larger supercell of 128 atoms", "program": "VASP 6.6.1, with our DFT code for the band gap and the permittivities, and pydefect 0.10.1 for the correction", "known_error": "Seven anion vacancies' levels were 0.2 eV from measured ones on average; those tests had no larger supercell and no relaxation in the hybrid."}, "caution": "Some of these results are doubtful; see the notes after them.", "values": {"host_band_gap_eV": 1.64, "stable_charges": [3, 1, -1, -3], "further_charges_may_be_stable": true, "transition_levels": [{"charges": "+3/+1", "above_valence_band_eV": 0.16, "below_conduction_band_eV": 1.48}, {"charges": "+1/-1", "above_valence_band_eV": 0.92, "below_conduction_band_eV": 0.72}, {"charges": "-1/-3", "above_valence_band_eV": 1.53, "below_conduction_band_eV": 0.11}]}, "structure": {"cell": {"a": 11.337}, "sites": [["Ga", "4a", 0, 0, 0], ["Ga", "24g", 0.0002, 0.25, 0.25], ["Al", "4b", 0.5, 0.5, 0.5], ["As", "16e", 0.3751, 0.3751, 0.3751], ["As", "16e", 0.875, 0.875, 0.875]], "relaxed_in": "r²SCAN", "starting_structure": "an ordered model of a disordered alloy, made by putting other elements into a structure from the Materials Project or the Crystallography Open Database and relaxing it with the learned potential PET-OMat"}, "ground_state": {"method": "r²SCAN", "program": "our DFT code", "energy_above_hull_meV_per_atom": 1, "magnetic_order": "none"}, "notes_on_the_results": {"notes": ["Charges from +3 to −3 were calculated, in a supercell of 64 atoms whose images lie 11.3 Å apart. There, at one mean-value k-point, away from Γ, VASP relaxed 41 defect structures with PBEsol, and then, with r²SCAN, the best at each charge that the defect held. A relaxation stops, often at its first step in the second functional, once it is predicted to gain under 4 meV more in the first or 8 meV in the second, and that gain is counted. One that runs out of steps may have up to 50 meV left. The size correction (after Kumagai and Oba) uses a static permittivity of 13.1. Each of two sites of As had its own search through the charges. The numbers here are for the site As2, on which the defect costs least in r²SCAN, to within 0.1 eV, in mid-gap.", "VASP then relaxed the perfect cell and seven of the defect's structures in DD-RSH-CAM, on the same lattice. The perfect cell's atoms moved by up to 0.01 Å, which gained 0.01 eV, and the defect's structures were given the same moves beforehand. The valence-band top is the perfect cell's highest level, moved by r²SCAN's step from its k-point to the true top, and the gap of 1.6 eV is DD-RSH-CAM's by our DFT code. DD-RSH-CAM's share of exact exchange falls from 100% at short range to 9% at long range, which is the inverse of the crystal's electronic permittivity, and is half way between at 0.4 Å.", "With r²SCAN, VASP also relaxed the states that are stable or nearly so in a larger supercell, of 128 atoms whose images lie 16.0 Å apart, and corrected them likewise. That changed their energies by +0.04 eV at +3, +0.05 eV at +2, +0.09 eV at +1, +0.11 eV at 0, −0.04 eV at −1, +0.31 eV at −2 and +0.38 eV at −3. DD-RSH-CAM wasn't run in that cell, and its energies at those charges are given the same changes.", "As the Fermi level rises through the gap, the defect's charge goes from +3 to +1, then −1, then −3. (+3/+1) lies 0.16 eV above the valence-band top and 1.48 eV below the conduction-band bottom. It takes more than one electron at once (negative U), and there the charge +2 lies 0.11 eV higher. (+1/−1) lies 0.92 eV above the valence-band top and 0.72 eV below the conduction-band bottom. It takes more than one electron at once, but there the charge 0 lies 0.05 eV higher, so near that a negative U isn't shown. (−1/−3) lies 1.53 eV above the valence-band top and 0.11 eV below the conduction-band bottom. It takes more than one electron at once (negative U), and there the charge −2 lies 0.27 eV higher.", "Counting from the valence-band top, the study from r²SCAN's energies, in HSE06's gap of 1.5 eV, has (+3/+1) at 0.03 eV; (+1/−1) at 0.76 eV; (−1/−3) at 1.17 eV. That puts (+3/+1) 1.43 eV, (+1/−1) 0.70 eV and (−1/−3) 0.29 eV below HSE06's conduction-band bottom.", "At a charge of +3, its 4 nearest Ga (at first 2.46 Å away) move about 0.55 Å outwards. At a charge of +1, its 4 nearest Ga (at first 2.46 Å away) move by up to 0.5 Å outwards and 0.4 Å inwards. At a charge of −1, one Ga atom nearby moves 1.0 Å towards the site, and then has 3 As at 2.62 to 2.86 Å and 1 Ga at 2.70 Å. At a charge of −3, one Ga atom nearby moves 2.5 Å, into the empty site, and then has 3 Ga at 2.43 Å.", "The defect's own relaxation in DD-RSH-CAM gained 0.01 eV at +3, 0.00 eV at +2, 0.01 eV at +1, 0.02 eV at 0, 0.05 eV at −1, 0.05 eV at −2 and 0.02 eV at −3.", "The following capture's numbers are only for information, and aren't settled, since one of its two states isn't counted as stable. At a charge of −1 the defect can capture a hole from the valence-band top, which frees 0.87 eV. The atoms then move, by 6.1 amu^½ Å in mass-weighted distance, and give 0.39 eV to phonons, so the emission peaks at 0.48 eV. By the forces that set off that motion, the phonons' mean energy is 16 meV, and so the Huang–Rhys factor is 25. That makes the band 0.19 eV wide at half its height in the cold, and 0.34 eV at 300 K. The two states' parabolas cross 0.15 eV up, which is the classical barrier to capture without light. Any error in DD-RSH-CAM's gap passes into these energies. This capture is at the level (0/−1), 0.87 eV above the valence-band top and 0.77 eV below the conduction-band bottom. That isn't among the levels above, since the state at a charge of 0 misses being stable by 0.05 eV where it comes nearest. In that state, with one unpaired electron and 42% of the atoms' spin on one Ga, its 4 nearest Ga (at first 2.46 Å away) move by 0.1 to 0.5 Å inwards.", "That near the valence-band top, and at so high a charge, (+3/+1) may not lie in the gap at all, given the error of the correction for the cell's size. That near the conduction-band bottom, and at so high a charge, (−1/−3) may not lie in the gap at all, given the error of the correction for the cell's size.", "The levels on the other site are only for information, and are from r²SCAN's energies in the first supercell, counted from HSE06's valence-band top. On As1 it costs 0.17 eV more in mid-gap, and has (+1/−1) at 0.77 eV; (−1/−2) at 1.21 eV; (−2/−3) at 1.31 eV.", "At a charge of −3 it has in effect become Ga on As's site beside a vacancy of Ga. No barrier to that change was calculated, so a plain vacancy may persist, with other levels. Only the nearest neighbours are listed, so longer bonds may be left out. An element's sites are numbered in the order in which the structure lists them.", "The remaining notes are on the crystal's structure and ground state.", "At its size, the gap in r²SCAN is typically 20 to 40% too narrow, by our tests, and can be under half the real one."]}, "run_times": {"this_property": ["Our DFT code, r²SCAN DFPT permittivity and Born charges with their ground state (16 atoms, 4×4×4 k-mesh, 7×7×7 k-mesh for the density and further k-points of its own for the field's response): 45 s on 16 vCPUs (AMD EPYC).", "Our DFT code, RPA@r²SCAN dielectric matrix at one q-point with its ground state (16 atoms, 1 k-point, 1,520 empty bands, 150 eV screening cutoff): 27 s on 16 vCPUs (AMD EPYC).", "Our DFT code, DD-RSH-CAM single point (16 atoms, 4×4×4 k-mesh): 66 s on 16 vCPUs (AMD EPYC).", "Our DFT code, r²SCAN single point (16 atoms, 3×3×3 k-mesh): 10 s on 4 vCPUs (AMD EPYC).", "Our DFT code, HSE06 single point (16 atoms, 4×4×4 k-mesh): 46 s on 16 vCPUs (AMD EPYC).", "Our DFT code, r²SCAN single point with band energies (16 atoms, 4×4×4 k-mesh, bands at 4 k-points): 15 s on 4 vCPUs (AMD EPYC).", "Our DFT code, r²SCAN DFPT Γ-point phonons, permittivity and Born charges with their ground state (16 atoms, 4×4×4 k-mesh, 7×7×7 k-mesh for the density and further k-points of its own for the field's response): 89 s on 16 vCPUs (AMD EPYC).", "pydefect, finite-size charge corrections, 58 runs: 1 to 4 s each on 4 vCPUs, summing to 2.1 min.", "Its runs, timed or not, include those on the perfect crystal, and the semilocal search for the defect's structures."]}}